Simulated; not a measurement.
{"formula": "Ag2CdSiTeSe3", "space_group": "Cm", "property": "point defect", "of": {"defect": "In on Cd's site"}, "method": {"name": "DD-RSH-CAM supercell at one k-point, with the atoms held where r²SCAN+rVV10 left them after a search in PBEsol, and corrected for its size", "program": "VASP 6.6.1, with our DFT code for the band gap and the permittivities, and pydefect 0.10.1 for the correction", "known_error": "Seventeen donors' levels were 0.19 eV from measured ones on average, but the six deeper than 0.1 eV were 0.4 off and the worst 1.7."}, "notes": ["Charges from +1 to −1 were calculated, in a supercell of 48 atoms whose images lie 11.1 Å apart. There, at one mean-value k-point, away from Γ, VASP relaxed twelve defect structures with PBEsol, and then, with r²SCAN+rVV10, the best at each charge that the defect held. A relaxation stops, often at its first step in the second functional, once it is predicted to gain under 4 meV more in the first or 8 meV in the second, and that gain is counted. One that runs out of steps may have up to 50 meV left. The size correction (after Kumagai and Oba) uses a static permittivity of 9.7 to 11.2 by axis.", "VASP then ran DD-RSH-CAM on four of the defect's structures and on the perfect cell, with the atoms held. Those are the states that were stable in r²SCAN or might become so, and the hybrid hasn't tested any other charge. The valence-band top is the perfect cell's highest level, moved by r²SCAN's step from its k-point to the true top, and the gap of 1.5 eV is DD-RSH-CAM's by our DFT code. These values leave out spin–orbit coupling, which hardly changes the ground state's gap. DD-RSH-CAM's share of exact exchange falls from 100% at short range to 13% at long range, which is the inverse of the crystal's electronic permittivity, and is half way between at 0.4 Å.", "Only the nearest neighbours are listed, so longer bonds may be left out.", "The remaining notes are on the crystal's structure and ground state.", "r²SCAN+rVV10 puts Cu's and Ag's filled d levels too high, so such a compound's gap is typically 0.6 to 1.1 eV too narrow, and can close."], "caution": "Some of these results are doubtful; see the notes after them.", "values": {"host_band_gap_eV": 1.52, "stable_charges": [1, 0, -1], "transition_levels": [{"charges": "+1/0", "above_valence_band_eV": 1.4, "below_conduction_band_eV": 0.12}, {"charges": "0/-1", "above_valence_band_eV": 1.46, "below_conduction_band_eV": 0.05}]}, "structure": {"cell": {"a": 8.453, "b": 8.272, "c": 7.328, "beta": 124.04}, "sites": [["Ag", "4b", 0, 0.2284, 0], ["Cd", "2a", 0.4725, 0, 0.4823], ["Si", "2a", 0.965, 0, 0.4795], ["Te", "2a", 0.3234, 0, 0.7419], ["Se", "2a", 0.8543, 0, 0.7006], ["Se", "4b", 0.3675, 0.2787, 0.2518]], "relaxed_in": "r²SCAN+rVV10", "starting_structure": "a calculated one from the Open Quantum Materials Database"}, "ground_state": {"method": "r²SCAN+rVV10", "program": "our DFT code", "energy_above_hull_meV_per_atom": 62, "magnetic_order": "none"}, "notes_on_the_results": {"notes": ["As the Fermi level rises through the gap, the defect's charge goes from +1 to 0, then −1. (+1/0) lies 1.40 eV above the valence-band top and 0.12 eV below the conduction-band bottom. (0/−1) lies 1.46 eV above the valence-band top and 0.05 eV below the conduction-band bottom.", "Counting from the valence-band top, the study from r²SCAN+rVV10's energies, in HSE06's gap of 1.2 eV, has (+1/−1) at 1.10 eV. That puts (+1/−1) 0.11 eV below HSE06's conduction-band bottom.", "At a charge of +1, it has 3 Se at 2.66 Å and 1 Te at 2.80 Å, where Cd had 3 Se at 2.69 Å and 1 Te at 2.81 Å. At a charge of 0, with one unpaired electron and 50% of the atoms' spin on one In and one Te, it has 3 Se at 2.77 to 2.80 Å and 1 Te at 2.95 Å, where Cd had 3 Se at 2.69 Å and 1 Te at 2.81 Å. At a charge of −1, it has 3 Se at 2.86 to 3.37 Å, 2 Ag at 2.99 Å and 1 Te at 3.04 Å, where Cd had 3 Se at 2.69 Å and 1 Te at 2.81 Å, and lies 1.1 Å off the site.", "The charge 0 is stable by only 0.03 eV, which is within this method's error, so it may not be stable at all. The level (0/−1) lies so near the conduction-band bottom that the charge −1 may not be stable."]}, "run_times": {"this_property": ["Our DFT code, r²SCAN DFPT permittivity and Born charges with their ground state (8 atoms, 180 k-points, further k-points of its own for the field's response): 2.5 min on 16 vCPUs (AMD EPYC).", "Our DFT code, RPA@r²SCAN dielectric matrix at one q-point with its ground state (8 atoms, 4 k-points, 886 empty bands, 150 eV screening cutoff): 34 s on 16 vCPUs (AMD EPYC).", "Our DFT code, DD-RSH-CAM single point (8 atoms, 75 k-points): 1.9 min on 16 vCPUs (AMD EPYC).", "Our DFT code, DD-RSH-CAM's screened stand-in single point with band energies (8 atoms, 75 k-points, bands at 1 k-point): 2.5 min on 16 vCPUs (AMD EPYC).", "Our DFT code, r²SCAN single point, 2 runs (8 atoms): 11 s (45 k-points) and 22 s (180 k-points) on 4 vCPUs (AMD EPYC).", "Our DFT code, r²SCAN single point with band energies (8 atoms, 120 k-points, bands at 195 k-points): 22 s on 16 vCPUs (AMD EPYC).", "Our DFT code, r²SCAN single point with band energies, 2 runs (8 atoms, 120 k-points, bands at 15 k-points): 28 to 32 s each on 4 vCPUs (Intel Xeon).", "Our DFT code, HSE06 single point with band energies (8 atoms, 75 k-points, bands at 1 k-point): 80 s on 16 vCPUs (AMD EPYC).", "Our DFT code, r²SCAN single point with band energies (8 atoms, 100 k-points, bands at 4 k-points): 17 s on 4 vCPUs (AMD EPYC).", "Our DFT code, r²SCAN DFPT Γ-point phonons, permittivity and Born charges with their ground state (8 atoms, 180 k-points, further k-points of its own for the field's response): 2.6 min on 16 vCPUs (AMD EPYC).", "pydefect, finite-size charge corrections, 17 runs: 2 to 3 s each on 4 vCPUs (AMD EPYC), summing to 38 s.", "Its runs, timed or not, include those on the perfect crystal, and the semilocal search for the defect's structures."]}}